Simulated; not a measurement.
{"formula": "Hf2Ru3Sb2", "space_group": "R3m", "property": "Raman spectrum", "method": {"name": "harmonic modes at Γ, from force constants, Born charges and Raman tensors by perturbation theory in r²SCAN, with Placzek's formula for a powder's areas at 532 nm and 300 K, off resonance", "program": "The DFT code, with our own scripts for the modes, their symmetries and their areas", "known_error": "In our tests on 40 insulators, half of 110 measured Raman lines were met within 1.4%, and nine in ten within 7%; the line of largest area was the one that is measured strongest in 8 of 10 crystals (whose spectra we took from memory), and no efficiency was set against a measured one."}, "notes": ["Strongest means of largest area. Widths aren't calculated, and a narrow line may stand taller.", "Only a few kinds of bond are examined in naming a mode's motion, so it may also stretch others.", "The values leave out spin–orbit coupling."], "caution": "Some of these results are doubtful; see the notes after them.", "values": {"lines_allowed_by_symmetry": 12, "strongest_line_cm-1": 109, "strongest_line_percent_of_area": 22, "strongest_line_efficiency_1e-9_per_cm_per_sr": 7600, "total_efficiency_1e-9_per_cm_per_sr": 36000, "lines": [{"frequency_cm-1": 109, "symmetry": "E", "area_percent_of_strongest": 100, "kinetic_energy_and_motion": "Hf 67%, Ru 23%"}, {"frequency_cm-1": 131, "symmetry": "E", "area_percent_of_strongest": 57, "kinetic_energy_and_motion": "Sb 55%, Ru 24%, Hf 21%"}, {"frequency_cm-1": 149, "symmetry": "A1", "area_percent_of_strongest": 6, "kinetic_energy_and_motion": "Hf 73%, Sb 27%"}, {"frequency_cm-1": 158, "symmetry": "A1", "area_percent_of_strongest": 10, "kinetic_energy_and_motion": "Hf 62%, Sb 31%"}, {"frequency_cm-1": 160, "symmetry": "E", "area_percent_of_strongest": 6, "kinetic_energy_and_motion": "Sb 54%, Hf 41%"}, {"frequency_cm-1": 174, "symmetry": "A1", "area_percent_of_strongest": 14, "kinetic_energy_and_motion": "Sb 63%, Hf 20%, Ru 17%"}, {"frequency_cm-1": 183, "symmetry": "A1", "area_percent_of_strongest": 22, "kinetic_energy_and_motion": "Ru 56%, Sb 43%; stretches Ru–Sb"}, {"frequency_cm-1": 187, "symmetry": "E", "area_percent_of_strongest": 55, "kinetic_energy_and_motion": "Ru 64%, Hf 29%"}, {"frequency_cm-1": 204, "symmetry": "E", "area_percent_of_strongest": 61, "kinetic_energy_and_motion": "Ru 97%"}, {"frequency_cm-1": 209, "symmetry": "E", "area_percent_of_strongest": 30, "kinetic_energy_and_motion": "Ru 54%, Sb 45%; stretches Ru–Sb"}, {"frequency_cm-1": 211, "symmetry": "A1", "area_percent_of_strongest": 68, "kinetic_energy_and_motion": "Ru 89%; stretches Ru–Sb"}, {"frequency_cm-1": 225, "symmetry": "A1", "area_percent_of_strongest": 37, "kinetic_energy_and_motion": "Ru 97%"}], "optical_modes_by_where_symmetry_allows_them": {"Raman and infrared": "6A1 + 6E"}, "mean_electronic_permittivity": 22.96}, "structure": {"cell": {"a": 4.481, "c": 21.853}, "sites": [["Hf", "3a", 0, 0, 0], ["Hf", "3a", 0, 0, 0.4928], ["Ru", "3a", 0, 0, 0.1245], ["Ru", "3a", 0, 0, 0.6189], ["Ru", "3a", 0, 0, 0.8731], ["Sb", "3a", 0, 0, 0.2517], ["Sb", "3a", 0, 0, 0.7433]], "relaxed_in": "r²SCAN", "starting_structure": "a calculated one from the Open Quantum Materials Database"}, "ground_state": {"method": "r²SCAN", "program": "dft", "energy_above_hull_meV_per_atom": 0, "magnetic_order": "none"}, "notes_on_the_results": {"notes": ["The line at 211 cm⁻¹ is 68% as strong as the strongest, so the calculation's error could make them change places.", "For the three strongest lines, the sites with at least 15% of the kinetic energy are: Hf1 (34%) and Hf2 (33%) in the E line at 109 cm⁻¹; Ru2 (83%) in the A1 line at 211 cm⁻¹; Ru3 (42%), Ru1 (28%) and Ru2 (27%) in the E line at 204 cm⁻¹. An element's sites are numbered in the structure's order.", "With a least direct gap of only 0.92 eV in r²SCAN, the Raman strengths are rough, and in our test a gap of 1.2 eV gave ZnO the wrong strongest line. They grow fast as a gap narrows, so any error in the gap shows in them, and a laser of 2.33 eV that is near the real gap, or above it, gives other strengths, by resonance.", "Polar modes are given at their transverse frequencies, with only the Raman area that is scattered within about 15 cm⁻¹ of those. Their longitudinal and oblique waves scatter at other frequencies, up to 260 cm⁻¹, and are left out of the lines, the total and the shares.", "A separate calculation of its harmonic spectrum, by frozen waves, found no imaginary mode at its own wavevectors.", "The remaining notes are on the crystal's structure and ground state.", "Without spin–orbit coupling, a narrow gap in r²SCAN of a compound of Sb, Te, Hg or Tl can be too wide as well as too narrow."]}, "run_times": {"this_property": ["r²SCAN DFPT Γ-point phonons, permittivity and Born charges with their ground state (7 atoms, 196 k-points, further k-points of its own for the field's response): 52 s on 16 vCPUs (AMD EPYC).", "r²SCAN DFPT Raman tensors and χ⁽²⁾ with their ground state (7 atoms, 5×5×5 k-mesh, 12×12×12 k-mesh for the density and further k-points of its own for the field's response): 6.0 min on 16 vCPUs (Intel Xeon).", "Together these used 1.8 vCPU-hours."]}}